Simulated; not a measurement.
{"formula": "MgAgSb", "space_group": "F-43m", "property": "Mössbauer parameters", "of": {"nucleus": "121Sb"}, "method": {"name": "r²SCAN+rVV10", "program": "dft", "known_error": "In our tests its isomer shifts missed 16 measured ones by 0.5 mm/s on average, and its quadrupole couplings missed 83 measured ones of various elements, three of them Sb's, by 10% in the median."}, "notes": ["The parameters are for atoms at rest. Velocities are for the γ ray of 37.13 keV.", "The isomer shift is against InSb, from the density at the nucleus by a straight line that is fitted to the measured shifts of 16 sites. In our tests that line put InSb itself at +0.47 mm/s, and not at zero. How well it ranks similar crystals hasn't been tested.", "The values leave out spin–orbit coupling."], "caution": "The crystal's structure or ground state is in some doubt; see the notes after the results.", "structure": {"cell": {"a": 6.484}, "sites": [["Mg", "4a", 0, 0, 0], ["Ag", "4c", 0.25, 0.25, 0.25], ["Sb", "4b", 0.5, 0.5, 0.5]], "relaxed_in": "r²SCAN+rVV10", "starting_structure": "a measured one from the Crystallography Open Database"}, "values": {"sites": {"Sb": {"isomer_shift_mm_per_s": 0.77, "quadrupole_coupling_mm_per_s": 0}}}, "ground_state": {"method": "r²SCAN+rVV10", "program": "dft", "energy_above_hull_meV_per_atom": 20, "magnetic_order": "none"}, "notes_on_the_results": {"notes": ["By Löwdin's projections, Sb's valence shell holds 1.79 s and 4.44 p electrons. These counts move charge from anions to cations, so they compare only between sites with like neighbours, and to about 0.03 electron. In a few test crystals an s electron was worth about −19 mm/s of shift, and a p electron +1.", "The remaining notes are on the crystal's structure and ground state.", "Its volume ends 9% smaller than in the measured structure from which it began, which is beyond the usual error."]}, "run_times": {"this_property": ["r²SCAN+rVV10 single point with electric field gradients, 2 runs (3 atoms): 14 s (18×18×18 k-mesh) and 23 s (24×24×24 k-mesh) on 4 vCPUs (AMD EPYC).", "r²SCAN+rVV10 single point (3 atoms, 15×15×15 k-mesh): 11 s on 4 vCPUs (AMD EPYC).", "Together these used 3.2 vCPU-minutes."]}}